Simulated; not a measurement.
{"formula": "Hg3BeTe4", "space_group": "P-43m", "property": "thermal expansion", "method": {"name": "the quasi-harmonic approximation to first order (Grüneisen's relation), by finite displacements in r²SCAN+rVV10", "program": "The DFT code for the forces and stresses, with our own scripts for the phonons and their sums", "known_error": "In our test of r²SCAN on 31 insulators without moments, mostly simple and all bonded in three dimensions, the mean coefficient near 300 K was typically 9% from the measured one, and nine in ten were within 20%."}, "notes": ["The phonons are frozen waves at 6 special wavevectors, in supercells of up to 32 atoms, with the crystal pulled and pushed by up to 0.8%.", "The modes and the stiffness are kept as at 0 K, so above 300 K a real crystal's coefficient usually rises further than these do.", "The full quasi-harmonic approximation, which lets the crystal soften as it swells and here, as a simplification, takes each frequency as a straight line in the strain, tends to overshoot in insulators.", "In our test, a finer set of wavevectors typically moved the Grüneisen parameter of a group of modes by under 0.1, but by up to 0.4, and its mean frequency by up to 6%.", "The listed modes are at the volume of 0 K, and their Grüneisen parameters are for pressure from all sides. A single mode's is less sure than a group's, above all at a low frequency.", "Left out are defects, melting and other changes of phase, and any anharmonicity beyond the modes' shift with strain.", "A mean coefficient is over the directions, and at one temperature unless a range is named. The bulk moduli are Reuss's bound. Those at 0 and 300 K are the static lattice's at those temperatures' volumes, so they have only the softening that comes from swelling. The modes are grouped by frequency, and their Grüneisen parameters are weighted by heat capacity. Those, the thermal pressures and any compliances are at the volume of 0 K with zero-point motion, and the mean coefficient is the thermal pressure over three times the modulus there.", "Wavevectors q are in the reciprocal axes of the conventional cell.", "The values leave out spin–orbit coupling.", "The remaining notes are on the crystal's structure and ground state.", "The ground state's two gaps alone don't show whether spin–orbit coupling has inverted the bands.", "Without spin–orbit coupling, a narrow gap in r²SCAN+rVV10 of a compound of Sb, Te, Hg or Tl can be too wide as well as too narrow.", "With spin–orbit coupling a gap in r²SCAN+rVV10 is usually too narrow, unless the bands are inverted, so it needn't be nearer the real one than the gap without."], "values": {"mean_linear_expansion_at_300_K_1e-6_per_K": 7.1, "mean_linear_expansion_by_temperature_1e-6_per_K": {"100 K": 4.0, "200 K": 6.3, "300 K": 7.1, "400 K": 7.4, "500 K": 7.6, "700 K": 7.7, "1000 K": 7.8, "1300 K": 7.8}, "mean_linear_expansion_from_300_to_1000_K_1e-6_per_K": 7.6, "fully_quasi_harmonic_expansion_at_300_K_1e-6_per_K": 7.4, "mean_gruneisen_parameter_at_300_K": 0.78, "mean_frequency_by_third_of_the_modes_cm-1": {"lowest": 31, "middle": 109, "highest": 236}, "gruneisen_parameter_by_third_of_the_modes": {"lowest": -0.8, "middle": 1.6, "highest": 1.7}, "part_of_mean_expansion_by_third_of_the_modes_1e-6_per_K": {"lowest": -2.6, "middle": 4.8, "highest": 4.9}, "thermal_pressure_at_300_K_MPa_per_K": 0.99, "zero_point_swelling_percent_of_volume": 0.4, "volume_at_300_K_Å3_per_atom": 31.43, "density_at_300_K_g_per_cm3": 7.4, "static_bulk_modulus_GPa": 47, "bulk_modulus_at_0_K_GPa": 46, "bulk_modulus_at_300_K_GPa": 46, "heat_capacity_at_constant_pressure_at_300_K_J_per_K_mol_atoms": 23.9, "specific_heat_at_300_K_J_per_g_K": 0.17, "calculated_wavevectors": [{"at": "q = (1/4, 0, 0)", "percent_of_zone": 6.2, "modes_as_cm-1_and_gruneisen_parameter": [[19, -1.2], [19, -1.2], [21, -3.0], [21, -3.0], [23, -1.7], [33, 0.7], [43, -0.5], [43, -0.5], [45, 0.1], [105, 1.9], [105, 1.9], [107, 1.4], [124, 1.8], [124, 1.8], [128, 1.6], [128, 1.6], [136, 1.6], [140, 1.4], [140, 1.8], [140, 1.8], [150, 1.7], [388, 1.94], [388, 1.94], [402, 1.81]]}, {"at": "q = (1/4, 1/4, 0)", "percent_of_zone": 25.0, "modes_as_cm-1_and_gruneisen_parameter": [[18, -0.9], [22, -2.4], [24, -0.4], [25, -1.7], [27, -0.6], [40, -0.5], [41, 0.2], [49, -0.2], [59, 0.8], [102, 1.4], [103, 1.7], [106, 1.7], [119, 1.8], [125, 1.7], [129, 1.5], [130, 1.7], [133, 1.7], [139, 1.8], [140, 1.5], [146, 1.7], [150, 1.7], [387, 1.95], [388, 1.93], [399, 1.81]]}, {"at": "q = (1/2, 1/4, 0)", "percent_of_zone": 12.5, "modes_as_cm-1_and_gruneisen_parameter": [[24, -0.9], [25, -0.9], [27, -0.5], [27, -0.9], [29, 0.3], [43, 0.1], [49, 0.2], [50, 0.0], [67, 1.1], [95, 1.4], [102, 1.6], [105, 1.7], [118, 1.9], [124, 1.8], [125, 1.6], [133, 1.7], [135, 1.8], [138, 1.7], [142, 1.5], [146, 1.7], [152, 1.6], [383, 1.97], [385, 1.96], [399, 1.81]]}, {"at": "q = (1/4, 1/4, 1/4)", "percent_of_zone": 25.0, "modes_as_cm-1_and_gruneisen_parameter": [[20, -1.7], [20, -1.7], [21, -3.1], [27, -0.9], [27, -0.9], [43, -0.2], [43, -0.2], [46, 0.1], [70, 0.9], [100, 1.4], [102, 1.7], [102, 1.7], [122, 1.8], [122, 1.8], [129, 1.6], [129, 1.6], [134, 1.9], [135, 1.6], [142, 1.6], [148, 1.7], [148, 1.7], [390, 1.92], [390, 1.92], [399, 1.81]]}, {"at": "q = (1/2, 1/4, 1/4)", "percent_of_zone": 25.0, "modes_as_cm-1_and_gruneisen_parameter": [[22, -2.2], [23, -1.6], [25, -1.0], [27, -0.2], [28, 0.0], [43, -0.4], [44, -0.1], [47, 0.1], [71, 1.0], [98, 1.4], [103, 1.4], [104, 1.6], [120, 1.8], [120, 1.8], [129, 1.7], [129, 1.8], [134, 1.8], [139, 1.6], [142, 1.6], [146, 1.7], [149, 1.7], [389, 1.93], [390, 1.92], [399, 1.81]]}, {"at": "q = (1/2, 1/2, 1/4)", "percent_of_zone": 6.2, "modes_as_cm-1_and_gruneisen_parameter": [[22, -2.4], [23, -1.2], [25, -1.1], [25, -1.1], [27, -0.6], [40, -0.5], [40, -0.5], [44, -0.3], [72, 0.9], [102, 1.4], [102, 1.4], [109, 1.4], [114, 2.0], [123, 1.7], [129, 1.8], [129, 1.8], [131, 1.9], [139, 1.6], [143, 1.6], [146, 1.7], [146, 1.7], [393, 1.89], [393, 1.89], [404, 1.79]]}]}, "structure": {"cell": {"a": 6.295}, "sites": [["Hg", "3c", 0, 0.5, 0.5], ["Be", "1a", 0, 0, 0], ["Te", "4e", 0.227, 0.227, 0.227]], "relaxed_in": "r²SCAN+rVV10", "starting_structure": "a calculated one, made by putting other elements into a structure from the Materials Project or the Crystallography Open Database and relaxing it with the learned potential PET-OMat"}, "ground_state": {"method": "r²SCAN+rVV10", "program": "dft", "energy_above_hull_meV_per_atom": 28, "magnetic_order": "none"}, "notes_on_the_results": {"notes": ["The wavevectors were chosen by the learned potentials PET-OMAD and PET-MAD, which give 5.1 and 6.8 × 10⁻⁶/K for the mean coefficient at 300 K, on structures that the potentials relaxed and DFT didn't. In our tests such a set typically missed a denser one's mean coefficient by 1%, and one time in ten by 4%.", "Modes with a negative Grüneisen parameter, which stiffen as the crystal swells, take 2.7 × 10⁻⁶/K from the mean coefficient, which is 27% of what the rest adds. They lie at 24 cm⁻¹ on average, with 73% of their kinetic energy on Hg.", "In DFT the crystal has no imaginary mode at the wavevectors that were calculated for these numbers, near the volume that zero-point motion gives it. It is stable throughout the zone in the learned potentials PET-OMAD, PET-MAD and PET-OMat, on structures that the potentials relaxed and DFT didn't.", "A separate calculation of its harmonic spectrum, by frozen waves, found no imaginary mode at its own wavevectors."]}, "run_times": {"this_property": ["The learned potential PET-OMAD, relaxation, and quasi-harmonic phonons in supercells (8-atom unit cell): 57 s on 4 vCPUs (AMD EPYC).", "The learned potential PET-MAD, relaxation, and quasi-harmonic phonons in supercells (8-atom unit cell): 85 s on 4 vCPUs (AMD EPYC).", "The learned potential PET-OMat, relaxation, and quasi-harmonic phonons in supercells (8-atom unit cell): 61 s on 4 vCPUs (AMD EPYC).", "r²SCAN+rVV10 single point (8 atoms, 256 k-points): 20 s on 4 vCPUs (AMD EPYC).", "r²SCAN+rVV10 single point, 7 runs (8 atoms, 256 k-points): 16 to 18 s each on 4 vCPUs (Intel Xeon), summing to 2.0 min.", "r²SCAN+rVV10 single point, 70 runs (32 atoms): from 40 s to 7.6 min (both of those: 60 k-points) on 16 vCPUs, summing to 3.1 h.", "Together these used 50 vCPU-hours."]}}